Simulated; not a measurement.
{"formula": "IrSi3", "space_group": "P6_3mc", "property": "relaxed structure and ground state", "method": {"name": "r²SCAN", "program": "dft", "spin_orbit_shift_from": {"band gap": "r²SCAN+SOC", "formation energy": "r²SCAN+SOC"}, "in_general": "The crystal is relaxed with density functional theory in a plane-wave PAW code, using r²SCAN, a meta-GGA functional, with spin. DFT starts from a learned potential's guess (PET-MAD or PET-OMat) where that lies near the starting structure, and from the starting structure too where the guess goes far. A few collinear magnetic orders are tried wherever a moment survives, and the relaxation keeps the starting symmetry unless such an order lowers it. All this is at 0 K, for perfectly ordered crystals, without zero-point energy, spin–orbit coupling, a Hubbard U or long-range dispersion forces."}, "values": {"volume_Å3_per_atom": 15.47, "density_g_per_cm3": 7.42, "formation_energy_eV_per_atom": 0.092, "cohesive_energy_eV_per_atom": 5.19, "band_gap_eV": 0.0, "formation_energy_with_spin_orbit_eV_per_atom": 0.096, "band_gap_with_spin_orbit_eV": 0.0, "magnetic_order": "none"}, "structure": {"cell": {"a": 4.729, "c": 6.391}, "sites": [["Ir", "2b", "1/3", "2/3", 0], ["Si", "6c", 0.1676, 0.8324, 0.327]], "relaxed_in": "r²SCAN", "starting_structure": "a calculated one from the Materials Project", "before_relaxation": {"space_group": "P6_3mc", "cell": {"a": 4.778, "c": 6.423}, "sites": [["Ir", "2b", "1/3", "2/3", 0], ["Si", "6c", 0.1673, 0.8327, 0.3268]]}}, "notes_on_the_results": {"notes": ["Relaxed IrSi₃: space group P6_3mc, 8 atoms in the primitive cell, 15.47 Å³ per atom, 7.42 g/cm³", "Neighbours: Ir has 9 Si (3 at 2.49 and 6 at 2.61 Å). Si has 4 Si (2 at 2.35 and 2 at 2.38 Å) and 3 Ir (1 at 2.49 and 2 at 2.61 Å).", "Formation energy: 0.092 eV per atom, from fcc Ir (space group Fm-3m) and Si (space group Fd-3m).", "Magnetism: no moments. No lower state came from starting with parallel or opposed spins.", "Band gap (r²SCAN): none, so it is a metal. The density of states at the Fermi level, averaged over about 0.1 eV, is 0.72 per eV per atom.", "In r²SCAN it is a metal with spin–orbit coupling and without it. The coupling lowers the density of states at the Fermi level by 0.04 per eV per atom, to 0.68.", "In r²SCAN the coupling raises the formation energy by 0.004 eV per atom, to 0.096."]}, "run_times": {"this_calculation": ["The learned potential PET-MAD, first guess at the structure, which DFT may not use (8 atoms): 11 s on 4 vCPUs (Intel Xeon).", "r²SCAN single point, 6 runs (8 atoms): from 5 s (384 k-points, light settings) to 10 s (384 k-points, spin-polarised, light settings) on 4 vCPUs (AMD EPYC), summing to 47 s.", "r²SCAN single point, 4 runs (16 atoms, 192 k-points, spin-polarised, light settings): 12 to 15 s each on 16 vCPUs, summing to 52 s.", "r²SCAN relaxation (8 atoms, 384 k-points, 5 steps): 10 s on 4 vCPUs (AMD EPYC).", "r²SCAN relaxation (8 atoms, 968 k-points, 5 steps): 7 s on 16 vCPUs (AMD EPYC).", "r²SCAN single point with band energies (8 atoms, 486 k-points, bands at 162 k-points): 14 s on 4 vCPUs (AMD EPYC).", "r²SCAN single point with density of states (8 atoms, 180 k-points, 1,440-point k-mesh for the density of states): 7 s on 4 vCPUs (AMD EPYC).", "r²SCAN+SOC single point with density of states (8 atoms, 180 k-points, 1,440-point k-mesh for the density of states): 16 s on 16 vCPUs (AMD EPYC).", "Together these used 26 vCPU-minutes."]}}